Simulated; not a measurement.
{"formula": "Li2CdGeS4", "space_group": "Pmn2_1", "property": "piezoelectric response", "method": {"name": "r²SCAN, from the Berry phases and stresses of strained cells, the Born charges and the vibrations at Γ, at 0 K", "program": "dft", "known_error": "In our tests of r²SCAN on three crystals like wurtzite, d₃₃ was 2 to 20% from the measured one, and a soft crystal's coefficients, or those whose electrons' and atoms' parts largely cancel, can be much further off."}, "notes": ["The coefficients are the independent ones of one domain, in Voigt's notation, with x along a and y in the plane of a and b. e is for a held strain, and d for a free crystal. Both change sign in the inverted crystal.", "The remaining notes are on the crystal's structure and ground state.", "The gap in r²SCAN is typically 20 to 30% too narrow, by our tests."], "values": {"largest_longitudinal_e_C_per_m2": 0.32, "largest_longitudinal_d_pC_per_N": 6.5, "largest_shear_d_pC_per_N": 11.2, "size_of_hydrostatic_d_pC_per_N": 0.8, "largest_longitudinal_g_mV_m_per_N": 90.9, "largest_thickness_coupling_k2_percent": 1.9, "largest_shear_thickness_coupling_k2_percent": 3.7, "largest_clamped_film_e31f_C_per_m2": 0.32, "largest_harvesting_figure_GPa": 1.4, "e_C_per_m2": {"e15": -0.16, "e24": -0.14, "e31": -0.15, "e32": -0.21, "e33": 0.32}, "d_pC_per_N": {"d15": -10.0, "d24": -9.0, "d31": -1.9, "d32": -5.4, "d33": 6.5}, "elastic_constants_GPa": {"C11": 82.6, "C12": 31.6, "C13": 27.0, "C22": 58.4, "C23": 25.1, "C33": 77.5, "C44": 15.3, "C55": 16.4, "C66": 15.4}}, "structure": {"cell": {"a": 7.775, "b": 6.856, "c": 6.403}, "sites": [["Li", "4b", 0.2462, 0.1703, 0], ["Cd", "2a", 0, 0.3513, 0.4987], ["Ge", "2a", 0, 0.6738, 1.001], ["S", "2a", 0, 0.365, 0.8981], ["S", "2a", 0, 0.6926, 0.3473], ["S", "4b", 0.2289, 0.8319, 0.8797]], "relaxed_in": "r²SCAN", "starting_structure": "a measured one from the Crystallography Open Database"}, "ground_state": {"method": "r²SCAN", "program": "dft", "energy_above_hull_meV_per_atom": 0, "magnetic_order": "none"}, "notes_on_the_results": {"notes": ["The longitudinal e is largest in size along c, at +0.32 C/m². Of that, −0.49 comes from the electrons with the atoms held, and +0.81 from the atoms' shifts.", "A plate's most nearly longitudinal thickness vibration has a coupling k² of up to 1.9%, with the plate's normal along c. Along it, the static permittivity with the cell held is 7.7, and the stiffness against stretching is 77 GPa. A shear thickness vibration's k² is up to 3.7%, with the normal along (x, y, z) = (0.00, 0.56, 0.83). Its motion is along (x, y, z) = (0.00, 0.90, −0.43), with an e of 0.22 C/m² in size and a stiffness at zero field of 19.6 GPa. The static permittivity along that normal is 7.3.", "In a film that its substrate holds in the plane, the transverse coefficient e₃₁,f, which is the charge on its faces for a stretch in the plane, is up to 0.32 C/m² in size, with the film's normal along c. With that normal, e₃₁,f is −0.32 C/m² for a stretch along (x, y, z) = (0.00, 1.00, 0.00), against −0.26 for one across that. Of the −0.32, +0.44 comes from the electrons with the atoms held, and −0.76 from the atoms' shifts. The harvesting figure e₃₁,f²/ε is up to 1.4 GPa, with the normal along c, where the film's relative permittivity is 7.9.", "In size, the largest longitudinal d is 6.5 pC/N, along c. The largest voltage coefficient g of a plate with electrodes on its faces, which is d over the free crystal's permittivity, both along its normal, is 90.9 mV m/N, along c. The largest shear coefficient of any cut is 11.2 pC/N in size, with the field along (x, y, z) = (0.00, 0.51, 0.86), and the shear in a plane that contains the field. The hydrostatic coefficient, which is the polarisation that an equal pressure on all sides gives, is 0.8 pC/N in size. For a field along the polar axis, in whichever sense gives the larger result, the least of the three principal strain coefficients is −5.4 pC/N."]}, "run_times": {"this_property": ["r²SCAN DFPT Γ-point phonons, permittivity and Born charges with their ground state (16 atoms, 48 k-points, further k-points of its own for the field's response): 61 s on 16 vCPUs (AMD EPYC).", "r²SCAN single point with Berry-phase polarisation, 7 runs (16 atoms, 4×4×4 k-mesh): 35 to 51 s each on 4 vCPUs (Intel Xeon), summing to 5.0 min.", "Together these used 36 vCPU-minutes."]}}